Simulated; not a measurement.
{"formula": "KCa(NH2)3", "space_group": "P2_1/c", "property": "orbital make-up of the electronic states", "method": {"name": "r²SCAN, with Löwdin's projections of the states", "program": "our DFT code", "known_error": "In our tests on 61 crystals, our DFT code and VASP agreed within 0.05 eV on a centre and 1 point on a share nine times in ten, but another choice of orbitals often changes a share by 10 to 60% of itself, and typically moves a centre by 0.1 eV, or by 0.3 for an early metal's d and 0.7 for a metal's p."}, "notes": ["Our DFT code projects the states on free atoms' orbitals, made orthogonal by Löwdin's method, and our own script averages over energy, so counts and shares are approximate.", "A shell's centre is the mean energy of the middle 80% of its filled states, over all its element's atoms, and its marks are the means around their 10% and 90% points. Its count includes its share of the bonds, so a formally empty shell has one too.", "What a shell has below the lowest energy that is counted, as in the 2s bands of N, O and F, is left out, so its count can be short.", "Energies are from the valence-band top, and states are counted down to −12 eV, or −17 for K 3p. A shell may have gaps between its marks, so its centre is a mean and needn't be a level. Weight in a distant band can pull a mark far out, and the centre too.", "The shares of the highest filled and the lowest empty state are means over any states that are degenerate with them. Those within 0.3 eV can differ, since a flatter band nearby can outweigh that state.", "The empty d shell of Ca is projected on for the shares, and not for the counts.", "The d shell of Ca is wide enough to take in part of the neighbours' states, so its weight in the filled states can be too high.", "The remaining notes are on the crystal's structure and ground state.", "The gap in r²SCAN is typically 20 to 30% too narrow, by our tests."], "caution": "Some of these results are doubtful; see the notes after them.", "values": {"filled_shells": {"K 3p": {"electrons_per_atom": 6.0, "centre_eV": -13.33, "lower_mark_eV": -13.4, "upper_mark_eV": -13.2}, "N 2p": {"electrons_per_atom": 4.5, "centre_eV": -2.74, "lower_mark_eV": -6.2, "upper_mark_eV": -0.5}, "H 1s": {"electrons_per_atom": 0.4, "centre_eV": -5.85, "lower_mark_eV": -6.5, "upper_mark_eV": -3.2}}, "shares_within_0.3_eV_of_the_valence_band_top_percent": {"N 2p": 95, "Ca 3d": 1, "the rest": 4}, "shares_within_0.3_eV_of_the_conduction_band_bottom_percent": {"H 1s": 13, "N 2p": 8, "Ca 3d": 2, "the rest": 77}, "shares_of_the_highest_filled_state_percent": {"N 2p": 96, "Ca 3d": 1, "the rest": 3}, "shares_of_the_lowest_empty_state_percent": {"H 1s": 12, "N 2p": 5, "Ca 3d": 2, "the rest": 81}}, "structure": {"cell": {"a": 6.638, "b": 11.503, "c": 6.643, "beta": 107.51}, "sites": [["K", "4e", 0.2485, 0.088, 0.1132], ["Ca", "4e", 0.3389, 0.7382, 0.5857], ["N", "4e", 0.0917, 0.6644, 0.7643], ["N", "4e", 0.303, 0.5895, 0.3132], ["N", "4e", 0.4011, 0.1711, 0.567], ["H", "4e", 0.0557, 0.5921, 0.8355], ["H", "4e", 0.0462, 0.2106, 0.7732], ["H", "4e", 0.1453, 0.5902, 0.2318], ["H", "4e", 0.2477, 0.1626, 0.5658], ["H", "4e", 0.3457, 0.5088, 0.2773], ["H", "4e", 0.4468, 0.0863, 0.5638]], "relaxed_in": "r²SCAN", "starting_structure": "a calculated one from the Materials Project"}, "ground_state": {"method": "r²SCAN", "program": "our DFT code", "energy_above_hull_meV_per_atom": 0, "magnetic_order": "none"}, "notes_on_the_results": {"notes": ["The highest energy at which K 3p holds most of the states is −13.15 eV, and the next band begins 6.50 eV above that.", "The rest of the states lies in shells that aren't named, such as most elements' outer s, or in no orbital, as between the atoms. At the conduction-band bottom it is so large that the named shells are a poor description. Most metals' empty p shells aren't projected on, so their neighbours' counts and shares take in part of that weight."]}, "run_times": {"this_property": ["Our DFT code, r²SCAN single point with density of states, 2 runs (44 atoms, 48 k-points, 405-point k-mesh for the density of states): 52 to 57 s each on 16 vCPUs (AMD EPYC).", "Of these, the runs added for the analysis of the shells (methods run: r²SCAN) used 15 vCPU-minutes.", "Of these, the runs added for the analysis of the band edges (methods run: r²SCAN) used 14 vCPU-minutes.", "A calculation may also rest on runs that weren't added for it."]}}